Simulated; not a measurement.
{"fragment": "CH3CHC", "formula": "C3H4", "face": "TaSi₂(10-12)", "about": "Part of a network of reactions for the thermal atomic layer deposition of TaSi2 on itself. The slab was cut from the crystal at rev-vdW-DF2's lattice (a = 4.800, c = 6.586 Å), and is 7.6 Å thick, with its lowest 52% of atoms held and Si outermost. In rev-vdW-DF2 it had the lowest surface energy of 24 endings of 6 low-index faces that aren't polar, each in its smallest cell, at chemical potentials midway between those of the film's equilibria with its two neighbouring solids. In rev-vdW-DF2's tests of this slab with Cl, CO and an adatom, a finer k-mesh than the energies' moved an energy of adsorption by up to 0.009 eV (0.6%), a wider cell (where the site was the same) by 0.01 eV (0.7%), and more held layers by 0.06 eV (3.8%), where the percentages are of those energies' mean size.", "method": "Plane-wave PAW DFT. rev-vdW-DF2 made the structures and vibrations, from starts that learned potentials proposed, and r²SCAN+rVV10, optB88-vdW and RPBE are single points on those structures. optB88-vdW is close kin to rev-vdW-DF2, so their agreement shows little, and RPBE has no dispersion, so it binds large fragments too weakly. A star marks what is adsorbed. Each fragment is alone in its cell on a clean face, where a film that grows is crowded and rough. Energies are electronic, with no zero-point energy unless they say so. The slab is Ta27Si60, with its lowest 45 atoms held, in a cell of 1.53 nm² by 25 Å, with a dipole correction. Its k-mesh is 2×2 shifted for structures and 3×3 shifted for energies, which are extrapolated from a Gaussian smearing of 0.2 eV. Each energy had a search for lower electronic states. rev-vdW-DF2's also tested for a magnet, and the other methods have spin only where it found one. Free molecules and solids were relaxed in rev-vdW-DF2 too, in cells and meshes of their own, and each method has one cutoff for them and the slab. Atoms count as bonded within 1.22 times the sum of their covalent radii plus 0.1 Å, and hollows of different stacking aren't told apart. Wavenumbers are with the slab held still, so by the reduced mass the stretch of a bond to one of its atoms is too low, by up to about half where that atom is much the lighter.", "search": "The learned potential PET-MAD relaxed 112 starts, which were made by docking it at random sites. It then tried 64 changes to the lowest. Another learned potential relaxed 144 more starts. DFT relaxed 5 of the proposed structures.", "known_errors": ["Against 9 binding energies of H, O and small molecules on Ru, Rh and Ir, derived from measurements, the mean absolute error was 0.33 eV (29% of the mean size) in rev-vdW-DF2, 0.49 (43%) in r²SCAN+rVV10, 0.33 (29%) in optB88-vdW and 0.29 (25%) in RPBE. In rev-vdW-DF2, all of them were too strong. RPBE's error is mostly that of NH₃ and two alkanes, which it binds too weakly or not at all. In rev-vdW-DF2, 7 differences between them of over 0.2 eV (0.61 on average) were 25% off, and 100% had the right sign. So rev-vdW-DF2 missed our pass mark (0.2 eV and 25%, with differences under 50% off and 85% right in sign). Trends between faces are barely tested. No measured case had a halogen, a precursor or a large ligand, or was on Mo or a compound.", "A random 75 early fragments were searched again, about three times as hard and from another seed. In rev-vdW-DF2 that found a state over 0.1 eV lower (3% of a mean formation energy) in 6 of them, by at most 0.8 eV. The larger ones among them had had about 50 to 65 starts on PET-MAD, where later ones have 112."], "formation_energy_eV": {"reaction": "3 CH4(g) → CH3CHC* + 4 H2(g)", "rev-vdW-DF2": 2.24, "r²SCAN+rVV10": 2.57, "optB88-vdW": 2.24, "RPBE": 3.31, "range": "1.07 eV, 41% of their mean size (0.33 eV without RPBE)", "signs": "agree"}, "in_rev-vdW-DF2": {"bonded": "C to 1 Si and 2 Ta; C to 1 Ta", "bonds_to_the_slab_Å": {"C1–Si(s)": [1.82], "C1–Ta(s)": [2.21, 2.28], "C2–Ta(s)": [2.56]}, "own_bonds_Å": {"C1–C2": 1.4, "C2–H3": 1.1, "C2–C4": 1.51, "C4–H5": 1.1, "C4–H6": 1.1, "C4–H7": 1.1}, "bader_charge_e": -1.42, "bader_charges_e": {"C1": -1.36, "C2": -0.13, "H3": 0.01, "C4": 0.03, "H5": 0.02, "H6": 0.01, "H7": 0.01}, "work_function_eV": {"clean": 4.94, "with_it": 4.65}, "d_band_centre_of_the_bonded_atoms_when_clean_eV": 0.59, "largest_move_of_a_slab_atom_Å": 0.3, "wavenumbers_cm-1": "95 130 214 241 307 445 473 567 834 910 1001 1064 1229 1348 1380 1421 1433 2909 2920 2980 3017", "poses_and_their_eV_above_it_on_the_structures_mesh": [["C to 1 Si and 2 Ta; C to 1 Ta", 0.0], ["C to 2 Si and 1 Ta; C to 1 Si", 0.14], ["C to 1 Si and 2 Ta; C to 1 Ta", 0.27]], "structure_Å": "C1 0.00 0.00 0.14; C2 0.91 0.50 1.07; H3 0.90 1.60 1.20; C4 1.40 -0.25 2.28; H5 0.68 -0.11 3.11; H6 2.38 0.13 2.63; H7 1.50 -1.32 2.08; Ta(s) -1.16 0.84 -1.55; Ta(s) 1.84 -0.28 -1.17; Si(s) -0.66 -1.65 -0.24"}, "run_times": ["a search for a fragment's poses with the learned potential PET-MAD (94 atoms): 572 s on 16 vCPUs (AMD EPYC).", "relaxations with a learned potential, and not DFT (94 atoms): 19 s on one shared H100.", "rev-vdW-DF2 relaxation of a slab, 6 runs (87 to 94 atoms): 36 to 491 s each on 16 vCPUs (AMD EPYC, Intel Xeon).", "rev-vdW-DF2 single point on a slab, with a search for lower electronic states, 3 runs (87 to 94 atoms): 24 to 418 s each on 16 vCPUs (AMD EPYC, Intel Xeon).", "r²SCAN+rVV10 single point on a slab, with a search for lower electronic states, 2 runs (87 to 94 atoms): 135 to 205 s each on 16 vCPUs (AMD EPYC).", "optB88-vdW single point on a slab, with a search for lower electronic states, 2 runs (87 to 94 atoms): 43 to 375 s each on 16 vCPUs (AMD EPYC, Intel Xeon).", "RPBE single point on a slab, with a search for lower electronic states, 2 runs (87 to 94 atoms): 48 to 170 s each on 16 vCPUs (AMD EPYC, Intel Xeon).", "rev-vdW-DF2 force constants of an adsorbate by finite differences in the DFT code, 2 runs (94 atoms): 413 to 551 s each on 16 vCPUs (AMD EPYC)."]}